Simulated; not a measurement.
{"formula": "Cu2SiS3", "space_group": "Cc", "property": "core-level shift in X-ray photoemission", "of": {"line": "S 2p", "reference": "2H-TaS₂, in space group 194"}, "method": {"name": "r²SCAN without spin–orbit coupling, with a core electron taken out of one atom in a supercell of 60 atoms, and the valence electrons relaxed (ΔSCF). Our own script subtracts the reference crystal's result", "program": "VASP 6.6.1, with our DFT code and pydefect 0.10.1 for a charged supercell's images", "known_error": "In our tests on 31 lines of mostly covalent crystals with a gap and no oxygen or halogen, it missed the measured shifts by 0.3 eV on average, usually too high, and by about 0.9 in diamond, AlN and ZnS, while in ionic oxides most shifts were about 1 eV too high."}, "notes": ["The hole leaves the supercell charged. The screening part includes a correction of +0.26 eV for its periodic images, with the electrons' permittivity of 7.7 to 8.1 that our DFT code gives in r²SCAN.", "Counted from the valence band's top, as the known error's measurements of such crystals are too, a shift tells as much of that top as of the atom's charge. Counted from the Fermi level, as most spectra are, the line would lie higher by up to that top's real distance from the conduction band. The top is r²SCAN's, whose error differs between kinds of state, so a small shift between two crystals with unlike tops may be the functional's.", "The sites of S are numbered as the structure lists them, and a value without a site is the mean over its atoms.", "A positive shift is a higher binding energy than the reference's. The initial-state part is from the level's depth in the ground state, and the screening part is positive where the hole is screened less well than in the reference. Satellites, vibrations and surfaces are left out.", "The level's depth is from the crystal's own cell, and the screening part from two runs of the supercell with the same settings, with the hole and without. There the hole's atom is a species of its own, and the others may have softer PAW files.", "The reference was calculated at its measured structure.", "The remaining notes are on the crystal's structure and ground state.", "r²SCAN puts Cu's and Ag's filled d levels too high, so such a compound's gap is typically 0.6 to 1.1 eV too narrow, and can close."], "values": {"binding_energy_from_the_valence_band_top_eV": 162.68, "binding_energy_shift_eV": 1.87, "initial_state_part_eV": 1.21, "screening_part_eV": 0.66, "binding_energy_from_the_valence_band_top_by_site_eV": {"S1": 162.41, "S2": 162.4, "S3": 163.22}, "binding_energy_shift_by_site_eV": {"S1": 1.6, "S2": 1.59, "S3": 2.41}, "initial_state_part_by_site_eV": {"S1": 0.9, "S2": 0.89, "S3": 1.84}, "screening_part_by_site_eV": {"S1": 0.7, "S2": 0.7, "S3": 0.57}, "counted_from": "the valence band's top", "reference_counted_from": "the Fermi level"}, "structure": {"cell": {"a": 6.308, "b": 11.102, "c": 6.288, "beta": 108.31}, "sites": [["Cu", "4a", 0, 0.0875, 0], ["Cu", "4a", 0.0003, 0.2551, 0.4978], ["Si", "4a", 0.0216, 0.4152, 0.0203], ["S", "4a", 0.3716, 0.4158, 0.117], ["S", "4a", 0.3824, 0.2387, 0.6178], ["S", "4a", 0.3868, 0.0757, 0.1448]], "relaxed_in": "r²SCAN", "starting_structure": "a calculated one from the Materials Project"}, "ground_state": {"method": "r²SCAN", "program": "our DFT code", "energy_above_hull_meV_per_atom": 6, "magnetic_order": "none"}, "run_times": {"this_property": ["Our DFT code, r²SCAN DFPT permittivity and Born charges with their ground state (12 atoms, 96 k-points, 384-point k-mesh for the field's response in a reduced basis): 6.8 min on 16 vCPUs (Intel Xeon).", "pydefect, image-charge correction: 2 s on 4 vCPUs (Intel Xeon).", "Its runs, timed or not, include those on its reference."]}}